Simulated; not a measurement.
{"formula": "NiInTeO6", "space_group": "P4_2nm", "property": "magnetic ground state among collinear orders", "method": {"name": "r²SCAN+U (U = 2.4 eV on Ni)", "program": "dft", "known_error": "On oxides and halides with a U in our tests, it told rightly whether a magnet has a net moment or is an antiferromagnet in 158 of 184, missed measured ordered moments by 0.3 μB on average, and gave an order to 10 of 11 that really have none. Its competing phases and elements may have used one too. Put on one zero, their energies agreed within 0.13 meV per atom in nine of ten, but about one magnetic run in fifty ended in another state."}, "notes": ["The moments are spins alone, and a site's is that within a sphere whose radius is about 0.4 of its atom's shortest bond.", "A label such as O1 counts that element's sites, in the structure's order.", "The values with spin–orbit coupling rest on a further run, with no atom moved and the spins started along c. All the others leave it out.", "In our tests on oxides, the gap in r²SCAN with a U missed measured ones by 0.5 eV on average, and was about as often too wide as too narrow."], "caution": "Some of these results are doubtful; see the notes after them.", "values": {"magnetic_order": "antiferromagnetic", "kind_of_order_is_decided_in_this_method": true, "net_moment_μB_per_formula_unit": 0.0, "site_moments_μB": {"Ni": [1.21, -1.21], "O1": [0.09, -0.09], "O2": [0.03, -0.03], "O3": [0.05, -0.05]}, "with_spin_orbit": {"sizes_of_spin_moments_μB": {"Ni": 1.2}}, "without_it_on_the_same_k_points": {"sizes_of_spin_moments_μB": {"Ni": 1.21}}, "list_of_orders": [{"order": "the ground state's order (spins opposed in half of the Ni–Ni pairs at 4.72 Å and half at 5.68 Å)", "energy_meV_per_magnetic_atom": -6.5}, {"order": "spins opposed in all of the Ni–Ni pairs at 4.72 Å and half at 5.68 Å", "energy_meV_per_magnetic_atom": -3.5}, {"order": "parallel spins", "energy_meV_per_magnetic_atom": 0}, {"order": "spins opposed in none of the Ni–Ni pairs at 4.72 Å and half at 5.68 Å", "energy_meV_per_magnetic_atom": 4.2}]}, "structure": {"cell": {"a": 4.724, "c": 9.162}, "sites": [["Ni", "2a", 0, 0, 0], ["In", "2a", 0, 0, 0.3336], ["Te", "2a", 0, 0, 0.6661], ["O", "4c", 0.1776, 0.1776, 0.8349], ["O", "4c", 0.196, 0.196, 0.5166], ["O", "4c", 0.2053, 0.2053, 0.1597]], "relaxed_in": "r²SCAN+U (U = 2.4 eV on Ni)", "starting_structure": "a calculated one from the Alexandria database"}, "ground_state": {"method": "r²SCAN+U", "program": "dft", "energy_above_hull_meV_per_atom": 99}, "notes_on_the_results": {"notes": ["By their coarse meshes of k-points, the list's energies can be several meV off.", "Spins are opposed in half of the Ni–Ni pairs at 4.72 Å and in half at 5.67 Å. The spins form (100) layers 2.4 Å apart, two up and two down.", "This is the lowest state found from eight collinear starts. The list's distances and energies, per Ni, are from rougher runs with fewer k-points, on the structure relaxed from parallel spins. With the two compared states relaxed and with the full k-points, this state lies 7.8 meV per Ni below parallel spins. The list leaves out further states, from +5.7 up.", "The electrons with a U may settle in several states, and this is the lowest that a search found in this cell.", "The ground state's band edges weren't searched for again with spin–orbit coupling, so its gap with that may be too wide."]}}